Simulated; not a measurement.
{"formula": "TaVO5", "space_group": "P2_1/c", "property": "Seebeck coefficient against doping and temperature", "of": {"carriers": "electrons"}, "method": {"name": "Boltzmann equation at a constant relaxation time, on r²SCAN's bands with spin–orbit coupling", "program": "The DFT code and BoltzTraP2 26.3.1", "known_error": "In our only tests with gaps over 1 eV in r²SCAN, on three oxides and TiCoSb, whose gaps reach 2.2 eV, it fell short of all 14 measured coefficients, typically by a third. Our checks add no k-points between the lines that a note describes, so a value can occasionally be off by several times what they show, above all where many bands cross near an edge, as in a supercell."}, "notes": ["Each mass is that of one parabolic band with as many electrons and the same conductivity or Seebeck coefficient.", "The values without an axis are for grains of all orientations side by side. In so low a symmetry the axes are the conductivity's principal ones, which are found anew at each doping and temperature.", "While one sign of carrier conducts, the coefficient depends on how the relaxation time changes with energy, and not on its length. The second set of values has scattering in proportion to the density of states, which in doped crystals missed measurements by more, nearly always falling short, and sometimes had the wrong sign.", "Doping only moves the Fermi level in the static crystal's bands, which is crude at 10²¹ per cm³. Phonon drag and polarons are left out, and whether the crystal can be so doped or so heated isn't calculated.", "The remaining notes are on the crystal's structure and ground state.", "In our tests on thirteen oxides of pentavalent V, the gap in r²SCAN was from 13% narrower than the measured one to 30% wider, and more often wider."], "values": {"net_doping_per_cm3": [1e+18, 1e+19, 1e+20, 1e+21], "seebeck_coefficient_microvolt_per_K": {"300 K": [-467, -274, -114, -16], "600 K": [-574, -377, -194, -51], "900 K": [-637, -440, -248, -89]}, "seebeck_coefficient_with_scattering_by_density_of_states_microvolt_per_K": {"300 K": [-413, -220, -58, 22], "600 K": [-500, -303, -119, 15], "900 K": [-558, -361, -169, -8]}, "seebeck_coefficient_by_axis_microvolt_per_K": {"best conducting": {"300 K": [-466, -272, -111, -46], "600 K": [-566, -370, -185, -88], "900 K": [-624, -426, -234, -124]}, "second": {"300 K": [-468, -274, -114, 2], "600 K": [-570, -373, -188, -29], "900 K": [-626, -428, -236, -69]}, "third": {"300 K": [-469, -275, -119, -1], "600 K": [-591, -395, -216, -29], "900 K": [-667, -470, -280, -67]}}, "conductivity_over_relaxation_time_1e18_per_ohm_m_s": {"300 K": [0.034, 0.34, 3.2, 19], "600 K": [0.03, 0.29, 2.8, 16], "900 K": [0.023, 0.23, 2.2, 13]}, "conductivity_over_relaxation_time_by_axis_1e18_per_ohm_m_s": {"best conducting": {"300 K": [0.041, 0.41, 3.8, 20], "600 K": [0.035, 0.34, 3.2, 18], "900 K": [0.026, 0.25, 2.4, 15]}, "second": {"300 K": [0.036, 0.36, 3.4, 20], "600 K": [0.031, 0.31, 2.9, 16], "900 K": [0.023, 0.23, 2.1, 13]}, "third": {"300 K": [0.025, 0.25, 2.4, 18], "600 K": [0.023, 0.23, 2.2, 15], "900 K": [0.02, 0.2, 1.9, 12]}}, "fermi_level_above_the_conduction_band_bottom_eV": {"300 K": [-0.07, -0.01, 0.08, 0.29], "600 K": [-0.21, -0.09, 0.05, 0.26], "900 K": [-0.39, -0.21, -0.02, 0.23]}, "conductivity_mass_in_electron_masses": {"300 K": [0.82, 0.83, 0.89, 1.5], "600 K": [0.95, 0.96, 1.0, 1.7], "900 K": [1.2, 1.2, 1.3, 2.1]}, "seebeck_mass_in_electron_masses": {"300 K": [0.82, 0.82, 0.91, 0.53], "600 K": [0.93, 0.94, 0.98, 0.86], "900 K": [1.0, 1.0, 1.0, 1.1]}, "highest_power_factor_over_relaxation_time_1e10_W_per_m_K2_s": {"300 K": 4.6, "600 K": 11, "900 K": 16}, "doping_at_that_power_factor_per_cm3": {"300 K": 3e+20, "600 K": 2e+20, "900 K": 3e+20}, "seebeck_coefficient_at_that_power_factor_microvolt_per_K": {"300 K": -78, "600 K": -148, "900 K": -170}, "with_a_coefficient_of_at_least_100_microvolt_per_K": {"highest_power_factor_over_relaxation_time_1e10_W_per_m_K2_s": {"300 K": 4.3}, "doping_at_that_power_factor_per_cm3": {"300 K": 1e+20}, "seebeck_coefficient_at_that_power_factor_microvolt_per_K": {"300 K": -100}}, "gap_of_these_bands_eV": 2.61}, "structure": {"cell": {"a": 13.778, "b": 5.53, "c": 13.901, "beta": 120.34}, "sites": [["Ta", "4e", 0.0587, 0.2472, 0.3578], ["Ta", "4e", 0.4413, 0.7486, 0.7991], ["V", "4e", 0.1544, 0.7406, 0.562], ["V", "4e", 0.3457, 0.2424, 0.9076], ["O", "4e", 0.0054, 0.5197, 0.2604], ["O", "4e", 0.0768, 0.7452, 0.1268], ["O", "4e", 0.1194, 0.5251, 0.9724], ["O", "4e", 0.128, 0.0237, 0.9925], ["O", "4e", 0.2045, 0.248, 0.3654], ["O", "4e", 0.2953, 0.7425, 0.1611], ["O", "4e", 0.3749, 0.522, 0.3669], ["O", "4e", 0.378, 0.0234, 0.3509], ["O", "4e", 0.423, 0.2371, 0.5499], ["O", "4e", 0.4971, 0.0192, 0.757]], "relaxed_in": "r²SCAN", "starting_structure": "a calculated one from the Materials Project"}, "ground_state": {"method": "r²SCAN", "program": "dft", "energy_above_hull_meV_per_atom": 0, "magnetic_order": "none"}, "notes_on_the_results": {"notes": ["The bands have a gap of 2.61 eV, against a gap of 2.62 eV without spin–orbit coupling.", "The sums count the calculated bands' states within 1.2 eV of the band edges, with BoltzTraP2's limit on the Fermi function's argument (fd._FD_XMAX) set to 60. For the second set, our script finds the mean squared velocity at each energy in bins of 0.005 meV, on up to eight randomly shifted k-meshes.", "BoltzTraP2 interpolated the bands from 730 k-points that symmetry leaves distinct, and misses further points near the edges by about 1 meV. The crystal's lattice planes lie up to 12.0 Å apart, so each k-point near a band edge was put on a line of 16 across the zone, at right angles to those planes. As a check, the sums were repeated with lines of half as many, and with a Fourier series that is smoother from one line to the next, each time with other random shifts. That changes the given tables of Seebeck coefficients and conductivities by 3% or less, with a coefficient's size taken as at least 86 μV/K and at most 500.", "The highest power factor is sought among the dopings of 10¹⁷ to 10²¹ per cm³ that give the coefficient the carriers' own sign, and leave the Fermi level within 0.5 eV of the gap. At 300 K its coefficient is under 100 μV/K in size, so the carriers' own conduction of heat would leave a poor thermoelectric."]}, "run_times": {"this_property": ["r²SCAN+SOC single point with band energies, 3 runs (56 atoms, 12 k-points): from 77 s (bands at 15 k-points) to 3.2 min (bands at 62 k-points) on 16 vCPUs (AMD EPYC), summing to 6.3 min.", "r²SCAN+SOC single point with band energies, 8 runs (56 atoms, 12 k-points): from 4.1 min (bands at 82 k-points) to 8.5 min (bands at 81 k-points) on 16 vCPUs (Intel Xeon), summing to 51 min.", "BoltzTraP2, band interpolation and Boltzmann transport, 3 runs (56 atoms, 42 bands): from 18 s (370 irreducible k-points) to 32 s (730 irreducible k-points) on 4 vCPUs (AMD EPYC), summing to 74 s.", "Together these used 15 vCPU-hours."]}}